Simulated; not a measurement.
{"formula": "Nb3Fe8Sn", "space_group": "P3m1", "property": "orbital make-up of the electronic states", "method": {"name": "r²SCAN, with Löwdin's projections of the states", "program": "our DFT code", "known_error": "In our tests on 61 crystals, our DFT code and VASP agreed within 0.05 eV on a centre and 1 point on a share nine times in ten, but another choice of orbitals often changes a share by 10 to 60% of itself, and typically moves a centre by 0.1 eV, or by 0.3 for an early metal's d and 0.7 for a metal's p."}, "notes": ["Our DFT code projects the states on free atoms' orbitals, made orthogonal by Löwdin's method, and our own script averages over energy, so counts and shares are approximate.", "A shell's centre is the mean energy of the middle 80% of its filled states, over all its element's atoms, and its marks are the means around their 10% and 90% points. Its count includes its share of the bonds, so a formally empty shell has one too.", "Energies are from the Fermi level, and states are counted down to −12 eV, or −17 for Nb 4d, Sn 5s and Sn 5p. A shell may have gaps between its marks, so its centre is a mean and needn't be a level. Weight in a distant band can pull a mark far out, and the centre too.", "Densities of states are of both spins, and are converged to about 5%, except beside narrow peaks and in dips. Those at the Fermi level are averaged over about 0.1 eV, so beside a steep edge they take in its tail.", "The rest of the states lies in shells that aren't named, such as most elements' outer s, or in no orbital, as between the atoms. Most metals' empty p shells aren't projected on, so their neighbours' counts and shares take in part of that weight.", "These states are calculated without spin–orbit coupling, which would split Sn 5p.", "The remaining notes are on the crystal's structure and ground state.", "r²SCAN puts the magnetic metals Cr, Fe and Co too low in energy beside many of their compounds, so one that has been made can seem unstable, most of all where that element is among its competing phases.", "r²SCAN can give a metal moments that are too large, or that the real one lacks, and can choose the wrong order."], "caution": "The crystal's structure or ground state is in some doubt; see the notes after the results.", "values": {"filled_shells": {"Nb 4d": {"electrons_per_atom": 4.4, "centre_eV": -2.45, "lower_mark_eV": -4.8, "upper_mark_eV": -0.5}, "Fe 3d": {"electrons_per_atom": 6.7, "centre_eV": -2.62, "lower_mark_eV": -4.5, "upper_mark_eV": -0.9}, "Sn 5s": {"electrons_per_atom": 1.4, "centre_eV": -8.65, "lower_mark_eV": -9.9, "upper_mark_eV": -3.5}, "Sn 5p": {"electrons_per_atom": 3.2, "centre_eV": -4.07, "lower_mark_eV": -6.4, "upper_mark_eV": -1.1}}, "states_at_the_fermi_level_per_eV_per_atom": 0.84, "mean_states_per_eV_per_atom_in_ranges_from_the_fermi_level": {"−1.5 to 0 eV": 1.07, "−0.3 to 0 eV": 0.69, "0 to 0.3 eV": 0.83, "0 to 1.5 eV": 0.87}, "shares_at_the_fermi_level_percent": {"Fe 3d": 46, "Nb 4d": 43, "Sn 5p": 2, "the rest": 8}, "states_at_the_fermi_level_per_eV_per_atom_of_its_element": {"Nb 4d": 1.45, "Fe 3d": 0.58, "Sn 5s": 0.026, "Sn 5p": 0.23}}, "structure": {"cell": {"a": 4.905, "c": 7.969}, "sites": [["Nb", "1a", 0, 0, 0], ["Nb", "1a", 0, 0, 0.3786], ["Nb", "1b", "1/3", "2/3", 0.4925], ["Fe", "1c", "2/3", "1/3", 0.4358], ["Fe", "1c", "2/3", "1/3", 0.9361], ["Fe", "3d", 0.4978, 0.5022, 0.1891], ["Fe", "3d", 0.8348, 0.1652, 0.6827], ["Sn", "1b", "1/3", "2/3", 0.8737]], "relaxed_in": "r²SCAN", "starting_structure": "a calculated one, made by putting other elements into a structure from the Materials Project or the Crystallography Open Database and relaxing it with the learned potential PET-OMat"}, "ground_state": {"method": "r²SCAN", "program": "our DFT code", "energy_above_hull_meV_per_atom": 53, "magnetic_order": "ferrimagnetic", "kind_of_order_is_decided_in_this_method": false}, "notes_on_the_results": {"notes": ["Within 1.5 eV of the Fermi level the density of states, per eV and atom and averaged over about 0.1 eV, is highest (1.76) at −1.40 eV. Within 1.5 eV of the Fermi level it is lowest (0.62) at −0.20 eV.", "The remaining notes are on the crystal's structure and ground state.", "The magnetic order is undecided, since the lowest states are too close to rank with confidence."]}, "run_times": {"this_property": ["Our DFT code, r²SCAN single point with density of states (12 atoms, 405 k-points, 2,304-point k-mesh for the density of states, spin-polarised): 1.9 min on 16 vCPUs (AMD EPYC)."]}}